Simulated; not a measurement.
{"formula": "SrGeO2S", "space_group": "Cmcm", "property": "relaxed structure and formation energy", "method": {"name": "r²SCAN", "program": "dft", "known_error": "On oxides and halides in our tests, it missed measured formation enthalpies by 0.07 eV per atom and volumes by 1% on average. Its competing phases and elements may have used any of our builds. Put on one zero, their energies agreed within 0.13 meV per atom in nine of ten, but about one magnetic run in fifty ended in another state."}, "notes": ["A learned potential took the relaxation's first steps, and DFT finished it. No distortion of lower symmetry was looked for, except any that an order of spins or orbitals brings, so the crystal may be unstable against one.", "The hull is built from a list of measured and predicted phases of these elements, in the same method. Most of those were relaxed by a learned potential and then loosely by DFT, which in a few left the potential's cell as it was.", "Our list of phases has no other structure of this formula, so none was compared.", "The gap in r²SCAN is typically 20 to 30% too narrow, by our tests."], "structure": {"cell": {"a": 5.899, "b": 11.498, "c": 5.277}, "sites": [["Sr", "4c", 0, 0.1374, 0.25], ["Ge", "4c", 0, 0.5385, 0.25], ["O", "8e", 0.2892, 0, 0], ["S", "4c", 0, 0.7307, 0.25]], "relaxed_in": "r²SCAN", "before_relaxation": {"source": "a calculated one from the Alexandria database", "space_group": "Cmcm", "cell": {"a": 5.946, "b": 11.647, "c": 5.336}, "sites": [["Sr", "4c", 0, 0.1391, 0.25], ["Ge", "4c", 0, 0.5386, 0.25], ["O", "8e", 0.2873, 0, 0], ["S", "4c", 0, 0.73, 0.25]]}}, "values": {"formation_energy_eV_per_atom": -2.043, "energy_above_hull_meV_per_atom": 82, "cohesive_energy_eV_per_atom": 4.9, "band_gap_eV": 3.43, "gap_is_direct": true, "least_direct_gap_eV": 3.43, "density_g_per_cm3": 4.16, "volume_Å3_per_atom": 17.9, "magnetic_order": "none", "dimensions_of_bonding": 3, "is_polar": false, "nearest_neighbours_Å": {"Ge–O": 1.87, "Ge–S": 2.21, "Sr–O": 2.67}, "neighbours": {"Sr": "4 O at 2.67 Å and 4 S (2 at 3.04 and 2 at 3.14 Å)", "Ge": "4 O at 1.87 Å and 1 S at 2.21 Å [GeO₄S square pyramid]", "O": "2 Ge at 1.87 Å (96° apart) and 2 Sr at 2.67 Å", "S": "1 Ge at 2.21 Å and 4 Sr (2 at 3.04 and 2 at 3.14 Å)"}, "shortest_distances_of_other_pairs_Å": {"Ge–Ge": 2.78, "Sr–Ge": 3.16}, "lowest_mixture_of_other_formulas": [{"formula": "SrGeO3", "space_group": "P-1", "share_of_atoms": 0.5, "formation_energy_eV_per_atom": -2.521, "structure_is_from": "the Materials Project"}, {"formula": "SrGeOS2", "space_group": "P2_12_12_1", "share_of_atoms": 0.5, "formation_energy_eV_per_atom": -1.729, "structure_is_by_analogy": true}], "energy_above_that_mixture_meV_per_atom": 82}, "notes_on_the_results": {"notes": ["Through its 4 O and 4 S, Sr shares faces with 2 Ge, edges with 6 Sr, and corners with 4 Sr and 6 Ge. Through its 4 O and 1 S, Ge shares faces with 2 Sr, edges with 2 Ge, and corners with 6 Sr.", "The formation energy is relative to fcc Sr (ferromagnetic in r²SCAN, unlike the real metal; the moments lower that metal by about 8 meV per Sr atom), diamond Ge, O₂ molecules and orthorhombic S₈.", "No moments survive from a start with parallel spins.", "The band gap is direct, at Γ."]}, "run_times": {"relaxation_and_ground_state": ["The learned potential PET-MAD, first guess at the structure, which DFT may not use (10 atoms): 11 s on 4 vCPUs (AMD EPYC).", "r²SCAN single point, 2 runs (10 atoms): 11 s (48 k-points, spin-polarised) and 16 s (240 k-points) on 4 vCPUs (AMD EPYC).", "r²SCAN relaxation (10 atoms, 48 k-points, 6 steps): 13 s on 4 vCPUs (AMD EPYC).", "r²SCAN single point with band energies, 2 runs (10 atoms, 48 k-points): 7 s (bands at 4 k-points) and 13 s (bands at 74 k-points) on 4 vCPUs (AMD EPYC).", "Together these used 4.7 vCPU-minutes."]}}